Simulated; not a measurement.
{"formula": "Na3UGe2Se6", "space_group": "C2/m", "property": "Bader charges", "method": {"name": "r²SCAN+rVV10, with Bader's analysis of the density", "program": "our DFT code", "known_error": "In our tests on over 100 crystals, our DFT code's and VASP's mean charges of an element differed by 0.01 e in the median, and by about 0.3 e at most, in perchlorates, where our DFT code's match a calculation with all the electrons."}, "notes": ["A Bader charge is not an oxidation state: in a salt it's usually smaller, and in an alloy it also counts how the atoms share the space.", "Our own script averages the atoms' charges, and gives any maximum of the density on a bond between two like atoms of a non-metal or metalloid to those atoms.", "The values leave out spin–orbit coupling.", "The remaining notes are on the crystal's structure and ground state.", "A partly filled 5f shell has several states in r²SCAN, and a calculation can end in one that is up to 0.1 eV per atom above the lowest, with another gap and another ranking of the magnetic orders.", "The ground state's moments on uranium are the spins alone, without the orbital moments that spin–orbit coupling brings. The real moments on uranium, and their order, may be quite different, or they may vanish.", "r²SCAN puts the filled 5f levels of uranium too high and the empty ones too low, so the real gap may be much wider than r²SCAN's.", "r²SCAN+rVV10 can choose the wrong magnetic order, or give one to a crystal that really has none."], "values": {"mean_charges_e": {"Na": 0.85, "U": 1.98, "Ge": 0.79, "Se": -1.02}, "mean_basin_volumes_Å3": {"Na": 9.6, "U": 19.8, "Ge": 18.1, "Se": 34.5}}, "structure": {"cell": {"a": 7.078, "b": 12.259, "c": 7.118, "beta": 109.33}, "sites": [["Na", "2a", 0, 0, 0], ["Na", "4g", 0, 0.3289, 0], ["U", "2d", 0, 0.5, 0.5], ["Ge", "4h", 0, 0.1653, 0.5], ["Se", "4i", 0.2483, 0, 0.7244], ["Se", "8j", 0.2382, 0.3368, 0.7247]], "relaxed_in": "r²SCAN+rVV10", "starting_structure": "a calculated one from the Alexandria database"}, "ground_state": {"method": "r²SCAN+rVV10", "program": "our DFT code", "energy_above_hull_meV_per_atom": 40, "magnetic_order": "antiferromagnetic"}, "run_times": {"this_property": ["Our DFT code, r²SCAN+rVV10 single point with Bader charges (24 atoms, 96 k-points, spin-polarised): 2.6 min on 16 vCPUs (Intel Xeon)."]}}